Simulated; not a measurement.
{"property": "core-level binding energies and their shifts (XPS)", "surface": "bare Co(0001)", "species": "WCl5 (tungsten pentachloride), adsorbed whole. Its W is bonded to 4 Co of the surface; 1 of its Cl is bonded to 1 Co of the surface; 3 of its Cl are each bonded to 2 Co of the surface.", "structure_from": "r²SCAN+rVV10 in our DFT code relaxed it, after a search with a learned potential. It's the lowest structure found in which the adsorbate stays whole, and its reactions, which may lead lower, weren't searched for. In that functional it lies at -4.20 eV from the clean slab and the free adsorbate.", "series": ["Core levels after adsorption of compounds of W on bare Co(0001), changing the ligands", "Core levels after adsorption of the compounds MCl5 on bare Co(0001), changing the central atom M", "Core levels after adsorption of WCl5 on the close-packed faces of bare metals, changing the metal", "Core levels after adsorption of WCl5 on the metals, nitrides and oxides that meet in selective deposition, changing the surface"], "slab": "The slab was cut from the bulk crystal, with 4 atomic layers. The lowest 2 are held at the bulk's places. Here its cell has 64 Co, W and 5 Cl in all, on 0.84 nm², which makes 1.19 of the added species per nm².", "definition": "A binding energy is the energy that takes one electron out of that atom's core shell, with the other electrons relaxed and the nuclei held, as in the main line of an X-ray photoelectron spectrum (XPS). It counts from the Fermi level. For a shift from a gas, the clean face's work function is added. A shift is this line less the other, so that a positive one is a higher binding energy. Its initial-state part is the change in the depth of the shell's Kohn–Sham level without a hole, and its final-state part is the rest, which is negative where the hole is better screened. Satellites, multiplets and vibrations are left out.", "method": "Plane-wave PAW DFT in VASP 6.6.1, in r²SCAN, RPBE and PBEsol, all on that one structure, with a cutoff of 450 eV, real-space projectors, Gaussian smearing of 0.15 eV, a shifted 3×3 mesh, and the Coulomb kernel cut off across the vacuum. The PAW files are Co, W_sv_GW and Cl_GW. Each energy is the difference of two self-consistent total energies, with and without the hole (ΔSCF). The hole is spherical and has no spin, and the rest of the core is frozen. The runs are spin-polarised, with a free moment. The electron goes to the Fermi level. Our own classical correction, for a charge and its mirror image with the calculated dipole, takes out the repulsion of the hole's periodic images. Charges are Bader's, from critic2, and count the hole's own. They're only a rough guide to a shift, since a hole makes its atom's basin swell, and the border between two atoms of one element moves easily. So a species' gain of Bader electrons overstates what the hole draws from the slab, most of all where its atom is bonded to the surface. A bond here is a distance within about 0.4 Å of the sum of two covalent radii.", "scale": "The calculation gives only differences, so each functional is made to match one measured line of each element, which no shift depends on: W 4f7/2 at 31.4 eV from the Fermi level in tungsten (as given by the X-Ray Data Booklet); Cl 2p3/2 at 207.39 eV in HCl gas (as given by Beach, 1985); Co 2p3/2 at 778.06 eV from the Fermi level in CoTe₂ (as given by Shelke et al., 2025).", "known_errors": "Our lab check was on faces of metals, clean and with atoms or small molecules. r²SCAN missed 19 measured shifts of the substrate's own top atoms by 0.07 eV on average, or 20% of their mean size (RPBE by 0.06 eV and PBEsol by 0.06 eV), and by 0.1 at most, and had the right sign in 15 of the 15 of 0.2 eV or more. It missed 34 binding energies by 0.20 eV on average, or 0.05% (RPBE by 0.26 eV and PBEsol by 0.27 eV), and by 0.7 at most. In a change of those from one species or surface to another it missed by 0.29 eV, or 23% of the changes' mean size. That met our own marks. It had no case like this one, with such a species on this sort of substrate, so these values' errors may be larger. A transition metal's own line in a compound is less sure: r²SCAN missed 6 measured shifts of Ti, Cr, Fe and Co between gases by 0.45 eV on average, or 18% (HSE06 by 0.30 eV). The scale of W and Co is set in a metallic crystal, and carries over to other materials less well. On such scales r²SCAN's binding energies of gases were off from measurements by -0.1 to +0.1 eV for Sn, -1.2 to -0.3 eV for Ti, -1.1 to -0.3 eV for Cr, +0.3 to +0.4 eV for Fe and +0.2 to +0.9 eV for Co (at most 0.3%), and no other element was tested. A distance between such a line and another element's has that error too, and shifts between like compounds should be surer. On the molecules by which we chose the PAW files, r²SCAN's shifts differed on average from those of all-electron PySCF, whose whole core relaxes, by 0.07 eV for W (1%; 4 molecules; 0.03 eV in the final-state part alone), 0.09 eV for Cl (3%; 7 molecules; 0.03 eV in the final-state part alone) and 0.04 eV for Co (5%; 2 molecules; 0.17 eV in the final-state part alone). In tests on Al, Cu or Ru, a line moved by 0.02 eV on average and 0.07 at most with the holes twice as far apart, at the same coverage (6 holes, in PBEsol); by 0.01 eV on average and 0.02 at most with a finer k-mesh (6 holes, in PBEsol); by 0.04 eV on average and 0.14 at most with a cutoff of 600 eV and exact projectors (6 holes, in r²SCAN). At the top of a tall species the holes' distance moved one by 0.11 eV. No thicker slab of a metal was tested. No shift of a surface species from a free molecule was checked against measurements, and such a one also has the error of the face's vacuum level. The lines are for this coverage, and include the field of the species in the other cells. In three PBEsol tests outside metals, a quarter of the coverage moved a line by 0.14 to 0.37 eV, or 14 to 27% of the species' change to the vacuum level. A line also depends on its structure: bonds 0.02 Å shorter moved one molecule's Hf 4f by 0.22 eV.", "substrate": {"about": "Its own lines are of a hole in a supercell of 36 atoms of the bulk crystal, at the slab's calculated lattice. The scales' crystals have lattices of their own, so even a pure metal's line can differ a little from the one that sets its scale.", "binding_energy_eV": {"Co 2p3/2": {"r²SCAN": 778.42, "RPBE": 778.29, "PBEsol": 778.35}}, "clean_face's_work_function_eV": {"r²SCAN": 5.01, "RPBE": 4.78, "PBEsol": 5.1}, "work_function_with_the_species_in_r²SCAN_eV": 5.42}, "lines": [{"line": "W 4f7/2", "atom": "W1", "which_is": "W in WCl5, bonded to 5 Cl, and to 4 Co of the surface", "atoms_like_it_with_itself": 1, "bond_lengths_ang": {"Cl": [2.34, 2.39, 2.49, 2.5, 2.52], "surface Co": [2.44, 2.57, 2.82, 3.01]}, "height_over_the_clean_face's_outermost_heavy_atom_ang": 2.1, "doubt": "The atom has a moment, so its measured line is split by the hole's spin, and this is only about the mean of those parts. In r²SCAN the moments change much with the hole, so that value may include a change of magnetic state.", "binding_energy_eV": {"r²SCAN": 32.01, "RPBE": 32.18, "PBEsol": 32.18}, "shifts": [{"from": "free WF6's W bonded to 6 F", "eV": {"r²SCAN": -8.84, "RPBE": -8.21, "PBEsol": -7.9}, "initial-state_part_in_r²SCAN_eV": -4.07, "final-state_part_in_r²SCAN_eV": -4.77}], "in_r²SCAN": {"bader_charge_without_and_with_the_hole_e": [1.57, 1.11], "species'_gain_of_bader_electrons_with_the_hole": 1.29, "moment_without_and_with_the_hole_muB": [-1.44, 1.18], "correction_for_the_hole's_images_already_included_eV": -0.01}}, {"line": "Cl 2p3/2", "atom": "Cl2", "which_is": "Cl in WCl5, bonded to W, and to 2 Co of the surface", "atoms_like_it_with_itself": 3, "bond_lengths_ang": {"W": [2.52], "surface Co": [2.35, 2.45]}, "height_over_the_clean_face's_outermost_heavy_atom_ang": 2.1, "binding_energy_eV": {"r²SCAN": 199.05, "RPBE": 199.06, "PBEsol": 199.08}, "shifts": [{"from": "free HCl's Cl bonded to H", "eV": {"r²SCAN": -3.33, "RPBE": -3.55, "PBEsol": -3.2}, "initial-state_part_in_r²SCAN_eV": 1.04, "final-state_part_in_r²SCAN_eV": -4.37}], "in_r²SCAN": {"bader_charge_without_and_with_the_hole_e": [-0.55, -0.05], "species'_gain_of_bader_electrons_with_the_hole": 0.67, "range_of_the_like_atoms'_initial-state_shifts_from_this_one_eV": [-0.08, 0.13], "correction_for_the_hole's_images_already_included_eV": -0.01}}, {"line": "Cl 2p3/2", "atom": "Cl3", "which_is": "Cl in WCl5, bonded to W, and to Co of the surface", "atoms_like_it_with_itself": 1, "bond_lengths_ang": {"W": [2.39], "surface Co": [2.32]}, "height_over_the_clean_face's_outermost_heavy_atom_ang": 2.4, "binding_energy_eV": {"r²SCAN": 198.77, "RPBE": 198.81, "PBEsol": 198.82}, "shifts": [{"from": "free HCl's Cl bonded to H", "eV": {"r²SCAN": -3.6, "RPBE": -3.8, "PBEsol": -3.47}, "initial-state_part_in_r²SCAN_eV": 0.65, "final-state_part_in_r²SCAN_eV": -4.25}], "in_r²SCAN": {"bader_charge_without_and_with_the_hole_e": [-0.53, -0.02], "species'_gain_of_bader_electrons_with_the_hole": 0.72, "correction_for_the_hole's_images_already_included_eV": -0.01}}, {"line": "Cl 2p3/2", "atom": "Cl4", "which_is": "Cl in WCl5, bonded to W", "atoms_like_it_with_itself": 1, "bond_lengths_ang": {"W": [2.34]}, "height_over_the_clean_face's_outermost_heavy_atom_ang": 4.4, "doubt": "The hole draws much of an electron from the slab, although it lies over 4 Å above the surface. That state may be weak in a spectrum, whose main line would then lie higher.", "binding_energy_eV": {"r²SCAN": 197.74, "RPBE": 197.84, "PBEsol": 197.86}, "shifts": [{"from": "free HCl's Cl bonded to H", "eV": {"r²SCAN": -4.64, "RPBE": -4.77, "PBEsol": -4.43}, "initial-state_part_in_r²SCAN_eV": -0.71, "final-state_part_in_r²SCAN_eV": -3.93}], "in_r²SCAN": {"bader_charge_without_and_with_the_hole_e": [-0.52, 0.02], "species'_gain_of_bader_electrons_with_the_hole": 0.94, "correction_for_the_hole's_images_already_included_eV": -0.12}}, {"line": "Co 2p3/2", "atom": "Co5", "which_is": "surface Co bonded to 9 Co, and to Cl and W of the species", "atoms_like_it_with_itself": 3, "bond_lengths_ang": {"Co": "2.44 to 2.52", "species Cl": [2.32], "species W": [2.82]}, "height_over_the_clean_face's_outermost_heavy_atom_ang": 0.2, "doubt": "The atom has a moment, so its measured line is split by the hole's spin, and this is only about the mean of those parts.", "binding_energy_eV": {"r²SCAN": 778.28, "RPBE": 778.15, "PBEsol": 778.21}, "shifts": [{"from": "the substrate's own line", "eV": {"r²SCAN": -0.14, "RPBE": -0.14, "PBEsol": -0.14}, "initial-state_part_in_r²SCAN_eV": -0.13, "final-state_part_in_r²SCAN_eV": -0.01}], "in_r²SCAN": {"bader_charge_without_and_with_the_hole_e": [0.1, 0.0], "moment_without_and_with_the_hole_muB": [1.74, 0.42], "range_of_the_like_atoms'_initial-state_shifts_from_this_one_eV": [-0.03, 0.03], "correction_for_the_hole's_images_already_included_eV": 0.0}}, {"line": "Co 2p3/2", "atom": "Co6", "which_is": "surface Co bonded to 9 Co, and to Cl of the species", "atoms_like_it_with_itself": 4, "bond_lengths_ang": {"Co": "2.43 to 2.52", "species Cl": [2.43]}, "height_over_the_clean_face's_outermost_heavy_atom_ang": 0.1, "doubt": "The atom has a moment, so its measured line is split by the hole's spin, and this is only about the mean of those parts.", "binding_energy_eV": {"r²SCAN": 778.22, "RPBE": 778.05, "PBEsol": 778.11}, "shifts": [{"from": "the substrate's own line", "eV": {"r²SCAN": -0.2, "RPBE": -0.24, "PBEsol": -0.24}, "initial-state_part_in_r²SCAN_eV": -0.18, "final-state_part_in_r²SCAN_eV": -0.02}], "in_r²SCAN": {"bader_charge_without_and_with_the_hole_e": [0.12, 0.0], "moment_without_and_with_the_hole_muB": [1.84, 0.5], "correction_for_the_hole's_images_already_included_eV": 0.0}}, {"line": "Co 2p3/2", "atom": "Co7", "which_is": "surface Co bonded to 9 Co, and to W of the species", "atoms_like_it_with_itself": 1, "bond_lengths_ang": {"Co": "2.32 to 2.49", "species W": [2.44]}, "height_over_the_clean_face's_outermost_heavy_atom_ang": -0.1, "doubt": "The atom has a moment, so its measured line is split by the hole's spin, and this is only about the mean of those parts.", "binding_energy_eV": {"r²SCAN": 778.44, "RPBE": 778.3, "PBEsol": 778.35}, "shifts": [{"from": "the substrate's own line", "eV": {"r²SCAN": 0.02, "RPBE": 0.01, "PBEsol": 0.0}, "initial-state_part_in_r²SCAN_eV": 0.03, "final-state_part_in_r²SCAN_eV": -0.01}], "in_r²SCAN": {"bader_charge_without_and_with_the_hole_e": [-0.09, -0.16], "moment_without_and_with_the_hole_muB": [1.57, 0.27], "correction_for_the_hole's_images_already_included_eV": 0.0}}], "agreement_of_the_functionals": {"shifts_whose_sign_they_agree_on": 6, "shifts_whose_sign_they_disagree_on": 0, "other_shifts_within_0.1_eV_of_zero_in_one_or_more": 1, "their_mean_span": "0.29 eV, or 10% of the shifts' mean size"}, "clean_face's_top_atoms'_binding_energies_in_r²SCAN_eV": ["Co bonded to 9 Co, 0.0 Å deep: 778.28", "Co bonded to 12 Co, 1.9 Å deep: 778.47"], "structure": {"about": "In Å, with z along the outward normal. The atoms with lines are numbered, and the rest of the species and the slab's nearest atoms follow.", "cell_ang": [[9.853, 0.0, 0.0], [-4.927, 8.533, 0.0], [0.0, 0.0, 21.0]], "atoms": ["W1 0.00 0.00 0.00", "Cl2 1.57 -1.97 0.02", "Cl3 -1.60 1.74 0.33", "Cl4 0.19 -0.20 2.32", "Co5 -1.62 1.26 -1.94", "Co6 -2.89 -0.92 -2.02", "Co7 -0.43 -0.90 -2.23", "Cl 1.87 1.66 0.00", "Cl -1.86 -1.66 0.05", "Co 0.81 -0.18 -4.05", "Co -1.70 -0.16 -4.02", "Co -0.43 -2.36 -4.06", "Co 2.04 -0.92 -2.02", "Co 0.82 1.25 -2.09", "Co -2.88 -2.31 -4.01", "Co -1.65 -3.01 -2.04", "Co -0.42 3.39 -2.14", "Co -5.34 -0.90 -2.13", "Co 0.81 -3.04 -2.05", "Co -2.89 3.36 -2.13", "Co -4.14 -3.04 -2.15", "Co -4.12 1.22 -2.13", "Co -0.44 1.93 -4.01", "Co -4.12 -0.20 -4.04", "Co -2.88 1.94 -4.02", "Co 3.30 1.22 -2.03", "Co 2.04 3.39 -2.08", "Co -1.62 5.50 -2.12", "Co -2.90 6.23 -4.00", "Co -5.36 -2.32 -4.06", "Co -1.66 4.09 -4.04"]}, "run_times": ["the ground state of a slab in VASP, in PBEsol and then RPBE and then r²SCAN (70 atoms): 5,689 s on 16 vCPUs (AMD EPYC).", "a core hole of a slab in VASP, in PBEsol and then RPBE and then r²SCAN, 7 runs (70 atoms): 6,403 to 24,245 s each on 16 vCPUs (AMD EPYC, Intel Xeon)."]}